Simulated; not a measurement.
{"formula": "Ba4SnBi", "space_group": "I4_1/amd", "property": "relaxed structure and formation energy", "method": {"name": "r²SCAN", "program": "dft", "known_error": "On alloys and other crystals with few anions or none in our tests, it missed measured formation enthalpies by 0.05 eV per atom and volumes by 1.5% on average. Its competing phases and elements may have used any of our builds. Put on one zero, their energies agreed within 0.13 meV per atom in nine of ten, but about one magnetic run in fifty ended in another state."}, "notes": ["A learned potential took the relaxation's first steps, and DFT finished it. No distortion of lower symmetry was looked for, except any that an order of spins or orbitals brings, so the crystal may be unstable against one.", "The values with spin–orbit coupling rest on a further run, with no atom moved and the spins started along c. All the others leave it out.", "The hull is built from a list of measured and predicted phases of these elements, in the same method. Most of those were relaxed by a learned potential and then loosely by DFT, which in a few left the potential's cell as it was.", "Without spin–orbit coupling, which lowers free atoms of Tl, Pb, Bi and Po, the cohesive energy is too high.", "The states at the Fermi level are averaged over about 0.1 eV.", "The formation energy is relative to bcc Ba, grey Sn and rhombohedral Bi.", "Our list of phases has no other structure of this formula, so none was compared.", "r²SCAN puts grey tin, the reference for Sn, about 0.1 eV per atom too far below white tin, the metal (against the real difference in Mehl et al., arXiv:2010.07168). So a metal's formation energy can be about 0.1 eV too high for each Sn atom, as our fit to measured intermetallics also finds, with a wide scatter. That changes its energy above the hull only where elemental Sn is a competing phase."], "caution": "Some of these results are doubtful; see the notes after them.", "values": {"formation_energy_eV_per_atom": -0.862, "energy_above_hull_meV_per_atom": 31, "cohesive_energy_eV_per_atom": 3.14, "band_gap_eV": 0.0, "states_at_fermi_level_per_eV_per_atom": 0.32, "unenhanced_sommerfeld_coefficient_mJ_per_K2_per_mol_of_atoms": 0.77, "density_g_per_cm3": 4.91, "volume_Å3_per_atom": 49.42, "magnetic_order": "ferromagnetic", "kind_of_order_is_decided_in_this_method": true, "net_moment_μB_per_formula_unit": 0.96, "formation_energy_with_spin_orbit_eV_per_atom": -0.855, "band_gap_with_spin_orbit_eV": 0.0, "states_at_fermi_level_with_spin_orbit_per_eV_per_atom": 0.34, "dimensions_of_bonding": 3, "is_polar": false, "nearest_neighbours_Å": {"Ba–Sn": 3.61, "Ba–Bi": 3.67}, "neighbours": {"Ba": "2 Sn at 3.61 Å, 2 Bi at 3.67 Å and 6 Ba (1 at 4.10, 4 at 4.20 and 1 at 4.30 Å)", "Sn": "8 Ba at 3.61 Å [cube]", "Bi": "8 Ba at 3.67 Å [cube]"}, "lowest_mixture_of_other_formulas": [{"formula": "Ba2Sn", "space_group": "Pnma", "share_of_atoms": 0.5, "formation_energy_eV_per_atom": -0.769, "structure_is_from": "the Materials Project"}, {"formula": "Ba5Bi3", "space_group": "P6_3/mcm", "share_of_atoms": 0.444, "formation_energy_eV_per_atom": -1.145, "structure_is_from": "the Materials Project"}, {"formula": "Ba", "share_of_atoms": 0.056}], "energy_above_that_mixture_meV_per_atom": 31}, "structure": {"origin_choice": 2, "cell": {"a": 8.401, "c": 16.807}, "sites": [["Ba", "16f", 0.2441, 0, 0], ["Sn", "4a", 0, 0.75, 0.125], ["Bi", "4b", 0, 0.25, 0.375]], "relaxed_in": "r²SCAN", "before_relaxation": {"source": "a calculated one from the Alexandria database", "space_group": "I4_1/amd", "origin_choice": 2, "cell": {"a": 8.451, "c": 16.89}, "sites": [["Ba", "16f", 0.2436, 0, 0], ["Sn", "4a", 0, 0.75, 0.125], ["Bi", "4b", 0, 0.25, 0.375]]}}, "notes_on_the_results": {"notes": ["The relaxed crystal is itself among the listed phases, one from Alexandria.", "DFT often gives a metal weak moments that the real one lacks, so this one's may not be real."]}, "run_times": {"relaxation_and_ground_state": ["The learned potential PET-MAD, first guess at the structure, which DFT may not use (12 atoms): 12 s on 4 vCPUs (AMD EPYC).", "r²SCAN single point, 6 runs (12 atoms): from 11 s (75 k-points, light settings) to 64 s (75 k-points, spin-polarised, light settings) on 4 vCPUs (AMD EPYC), summing to 3.0 min.", "r²SCAN single point, 3 runs (12 atoms, 75 k-points, spin-polarised, light settings): 14 to 26 s each on 16 vCPUs (AMD EPYC), summing to 65 s.", "r²SCAN relaxation, 5 runs (12 atoms): from 9 s (147 k-points, 2 steps) to 16 s (75 k-points, spin-polarised, 4 steps) on 16 vCPUs (AMD EPYC), summing to 61 s.", "r²SCAN single point with band energies, 2 runs (12 atoms, 147 k-points, spin-polarised): 19 s (bands at 14 k-points) and 33 s (bands at 61 k-points) on 16 vCPUs (AMD EPYC).", "r²SCAN single point with density of states (12 atoms, 32 k-points, 256-point k-mesh for the density of states, spin-polarised): 17 s on 16 vCPUs (AMD EPYC).", "r²SCAN+SOC single point with density of states (12 atoms, 32 k-points, 256-point k-mesh for the density of states): 59 s on 16 vCPUs (AMD EPYC).", "Together these used 81 vCPU-minutes."]}}